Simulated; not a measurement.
{"reaction": "[Ru(NH₂OH)₂(H₂O)₄]³⁺ + NH₂OH ⇌ [Ru(NH₂OH)₃(H₂O)₃]³⁺ + H₂O", "what": "Binding of NH₂OH, to give Ru(III) with 3 × hydroxylamine, at a net charge of +3", "ligand": {"name": "hydroxylamine", "as_a_neutral_molecule": "NH₂OH", "SMILES_without_its_movable_protons,_and_with_its_donors_numbered": "[NH2:1][O-:2]"}, "about": "An equilibrium in water at 25 °C and infinite dilution, of the sort that decides what wet etches, cleans and polishes dissolve and keep in solution. A complex here has one central atom, and is given in its lowest form found, with whatever number of bound waters that has. Ions and ligands are crossed to fill series, so many of these species would really precipitate, polymerise or react further, or form too slowly to be seen, and none of that is considered.", "series": ["Binding of NH₂OH, to give M(III) with 3 × hydroxylamine, at a net charge of +3", "Binding of L, with a charge of 0, to give Ru(III) with 3 × L, at a net charge of +3", "Binding of NH₂OH, to give Ru(III) with n × hydroxylamine, at a net charge of +3"], "method": {"solvent": "There are two models of the water, both inside a continuum. The fuller one gives each solute 12 explicit outer waters, beyond any that are bound to its centre. The other has no outer waters. The continuum has no hydrogen bonds, and hydrates small or highly charged ions too weakly, so without outer waters a reaction that neutralises charge is often too favourable by many powers of ten.", "structures": "The learned potential OrbMol-v2, with a cheap continuum and corrections from DFT, searched the number of bound waters, the donors, the protons' places, the shape and the conformation. The lowest forms were then relaxed in B3LYP-D4 by PySCF, in C-PCM water with SMD's radii, with def2-SVP on H to F, def2-TZVP on heavier atoms (less the main groups' f functions), and diffuse functions on N, chalcogens and halogens. They were ranked by their free energy in ωB97M-V, the main method, less 8 kJ/mol for each bound water, which is our estimate of its gain from outer waters. The lowest was given outer waters, as were any close second and any likely form with one or two more bound waters, which may last only among outer ones. The lowest of those was then taken, by that method and the potential's vibrations, or by DFT's own where those were in doubt. It's used in every method. The model with no outer waters uses the form from which that cluster was begun, which needn't be its own lowest. Except under its clusters, a species is described below as it is with no outer waters.", "outer_waters": "The learned potential searched about 250 arrangements of the outer waters on that form, and B3LYP-D4 relaxed the whole of the likeliest cluster in which the solute keeps its protons and ligands. Its vibrations are from one-sided differences of DFT's forces, less the potential's estimate of their anharmonic error. A solute X has the chemical potential of X(H₂O)₁₂, less that of (H₂O)₁₂ at a twelfth of the liquid's concentration. One minimum so stands for the liquid's many arrangements. Bound waters may come off as it relaxes, which leaves more than 12 outer ones, and those further ones are subtracted at water's own chemical potential. The solute's conformation isn't searched again among the waters, so it may keep an inner hydrogen bond that they would really open. A free ligand, or an ion with only water's ligands, usually has the mean of two or three independent searches. Any CCSD(T) value with outer waters is ωB97M-V's, plus what CCSD(T) changes in the reaction without them, in which each proton is for this counted as H₃O⁺ less H₂O. There is none if a species has another form among the waters.", "free_energies": "All methods share the terms for nuclear motion: a rigid rotor with B3LYP-D4's unscaled harmonic vibrations, from differences of its forces, with Grimme's free-rotor entropy for modes under about 100 cm⁻¹. Small imaginary wavenumbers, which waters' nearly free turns often give, count as real. The terms include the spin's multiplicity and the symmetry number, which for a complex and its clusters is that of its donors on the nearest ideal polyhedron, halved if it's chiral and its ligand isn't. A linear complex has the whole molecule's, if that is larger. Other forms, conformers and orbital degeneracy aren't counted. Solutes are at 1 mol/L, and water is the pure liquid.", "energies": "Final energies are single points by PySCF, in the def2-TZVPD basis with density fitting, in SMD's continuum of water at 25 °C, with SMD18's radii for Br and I and at least 2 Å for each metal. Elements past Kr have def2's scalar-relativistic core potentials, and there is no other relativity, no spin–orbit coupling and no counterpoise correction. The second continuum is C-PCM, with 1.2 times the van der Waals radii (1.32 Å for H, and at least 2.4 Å for metals) and no surface tensions. The values in a vacuum are on the same structures. There most ions with two or more negative charges don't bind their last electrons, which only the basis holds in. Open shells are unrestricted. Several fillings of the centre's open shell were tried where its levels lie close.", "water": "With outer waters, a water molecule's chemical potential is the step from (H₂O)₁₂ to (H₂O)₁₃, by the means of about 16 searches of each. Without them, it's that of one molecule in the continuum, at 55.34 mol/L.", "properties": "Charges, spins and Wiberg's bond orders are of ωB97M-V's orbitals in SMD, in intrinsic atomic orbitals that are built on the free atoms' Hartree–Fock orbitals. The frontier levels are that calculation's too, where the lowest empty one is often a diffuse state, and the dipole is about the centre of mass.", "tests": "Of 464 species that were searched again with twice the starts, 13 came out over 14 kJ/mol lower with outer waters, which is 2.5 powers of ten in a constant, and 13 as much higher. The largest fall was 25 kJ/mol. Of 925 searches of outer waters on ions that had several, 1 ended over 25 kJ/mol above their middle one, or the lower of two. Such a stray is left out, but wouldn't be noticed in a complex with a ligand, which nearly always has only one. In 189 reactions with no outer waters, ωB97M-V/def2-QZVPPD was 2.9 kJ/mol from the main method on average (4.2% of their free energies' mean size). In 189 reactions with no outer waters, ωB97M-V by Psi4 was 0.9 kJ/mol from the main method on average (1.3% of their free energies' mean size).", "runs": "The runs below include those on rival forms, whose warnings needn't apply to the forms that are used."}, "results": [{"model": "with 12 outer waters", "equation": "[Ru(NH₂OH)₂(H₂O)₄]³⁺ + NH₂OH ⇌ [Ru(NH₂OH)₃(H₂O)₃]³⁺ + H₂O", "known_error": "Against 553 binding constants that were measured, or follow from measured constants, ωB97M-V's values with 12 outer waters were 2.5 powers of ten off on average (50% of their mean size), with a mean error of +1.8. The other methods' average misses were: PBE0-D3(BJ) 3.3, r²SCAN-D4 2.9, CCSD(T) 2.5 (on 131). Between like-charged cases that differ only in the ion or the ligand, the 2741 changes were off by 67% of their measured mean size, and 92% of the 1754 of a power of ten or more had the right sign. Within one oxidation state, the 2708 changes were off by 67% of their measured mean size, and 92% of the 1736 of a power of ten or more had the right sign. The check of ωB97M-V, whose marks were 2 powers of ten, 50% and 85%, was missed. For the 270 with a ligand that we class, like this one, as binding by one donor, the mean error was +0.3, with a standard deviation of 1.9. Too few have this case's charges or this ion or this ligand to give an error for those.", "scatter": "Independent searches of one solute's outer waters scatter by about 6 kJ/mol, which here is a standard deviation of about 1.5 in the value.", "log₁₀ K of binding": {"ωB97M-V": 5.7, "PBE0-D3(BJ)": 6.8, "r²SCAN-D4": 7.0}, "agreement": "The 3 methods agree in sign, and span 1.3, or 23% of ωB97M-V's value. They share the structures and the model of the water, whose errors aren't in that spread."}, {"model": "with no outer waters", "equation": "[Ru(NH₂OH)₂(H₂O)₄]³⁺ + NH₂OH ⇌ [Ru(NH₂OH)₃(H₂O)₃]³⁺ + H₂O", "known_error": "Against 553 binding constants that were measured, or follow from measured constants, ωB97M-V's values with no outer waters were 9.3 powers of ten off on average (185% of their mean size), with a mean error of +9.3. The other methods' average misses were: PBE0-D3(BJ) 10.0, r²SCAN-D4 10.1, LC-ωPBE-D3(BJ) 10.4, CCSD(T) 9.1 (on 188). Between like-charged cases that differ only in the ion or the ligand, the 2741 changes were off by 121% of their measured mean size, and 93% of the 1754 of a power of ten or more had the right sign. Within one oxidation state, the 2708 changes were off by 120% of their measured mean size, and 93% of the 1736 of a power of ten or more had the right sign. The check of ωB97M-V, whose marks were 2 powers of ten, 50% and 85%, was missed. For the 270 with a ligand that we class, like this one, as binding by one donor, the mean error was +6.9, with a standard deviation of 5.1. Too few have this case's charges or this ion or this ligand to give an error for those.", "log₁₀ K of binding": {"ωB97M-V": 7.6, "PBE0-D3(BJ)": 9.2, "r²SCAN-D4": 10.4, "LC-ωPBE-D3(BJ)": 8.5}, "agreement": "The 4 methods agree in sign, and span 2.8, or 37% of ωB97M-V's value. They share the structures and the model of the water, whose errors aren't in that spread.", "in_another_continuum": {"ωB97M-V in C-PCM": 8.4}}], "free_energy's_parts_kJ_per_mol": {"ωB97M-V energy in a vacuum": -95.2, "ωB97M-V SMD solvation": 31.1, "B3LYP-D4 nuclear motion, with spin and symmetry": 20.8, "total with no outer waters": -43.3, "ωB97M-V change to the model with outer waters": 10.7, "total with 12 outer waters": -32.6}, "species": [{"species": "[Ru(NH₂OH)₂(H₂O)₄]³⁺", "spin": "doublet", "spins_tried": ["doublet"], "ωB97M-V_⟨S²⟩": 0.753, "coordination_number": 6, "shape": "octahedral", "opposite_each_other": ["H₂O and H₂O", "H₂O and O on N of NH₂OH", "H₂O and amine N of NH₂OH"], "bonds_to_the_centre": [{"donor": "O on N of NH₂OH", "B3LYP-D4_lengths_Å": [1.937], "ωB97M-V_bond_orders": [0.68]}, {"donor": "amine N of NH₂OH", "B3LYP-D4_lengths_Å": [2.066], "ωB97M-V_bond_orders": [0.48]}, {"donor": "H₂O", "B3LYP-D4_lengths_Å": [2.078, 2.088, 2.093, 2.102], "ωB97M-V_bond_orders": [0.33, 0.34, 0.34, 0.31]}], "ωB97M-V_charges_e": {"Ru": 1.34, "NH₂OH, on average": 0.39, "H₂O, on average": 0.22}, "ωB97M-V_spin_on_the_centre": 0.89, "the_ligands'_movable_protons_are_on": {"amine N": 1, "O on N": 1}, "most_positive_proton": {"on": "O", "ωB97M-V_charge_e": 0.453, "B3LYP-D4_bond_length_Å": 0.974}, "ωB97M-V_levels_eV": {"highest filled": -10.354, "lowest empty": -1.472}, "ωB97M-V_dipole_D": 3.72, "ωB97M-V_SMD_solvation_energy_kJ_per_mol": -1830.8, "B3LYP-D4_zero_point_energy_kJ_per_mol": 505.0, "symmetry_number": 1, "searched": {"relaxations by the learned potential": 880, "constitutions ranked by DFT": 66, "forms that DFT began to relax": 23}, "other_forms": [{"form": "[Ru(NH₂OH)₂(H₂O)₄]³⁺", "spin": "doublet", "shape": "octahedral", "donors": {"O on N of NH₂OH": 2, "H₂O": 4}, "the_ligands'_movable_protons_are_on": {"amine N": 2}, "free_energy_above_it_with_no_outer_waters_kJ_per_mol": {"ωB97M-V": 3.8, "PBE0-D3(BJ)": 3.8, "r²SCAN-D4": -2.0, "LC-ωPBE-D3(BJ)": 3.1}}, {"form": "[Ru(NH₂OH)₂(H₂O)₄]³⁺", "spin": "doublet", "shape": "octahedral", "donors": {"amine N of NH₂OH": 2, "H₂O": 4}, "the_ligands'_movable_protons_are_on": {"O on N": 2}, "free_energy_above_it_with_no_outer_waters_kJ_per_mol": {"ωB97M-V": 4.3, "PBE0-D3(BJ)": 4.2, "r²SCAN-D4": 11.2, "LC-ωPBE-D3(BJ)": 0.7}}], "forms_compared_with_outer_waters": {"about": "Each is from its own search, and as DFT left it. Their free energies are by ωB97M-V and the learned potential's vibrations, and are unsure by about 10 kJ/mol. ", "forms": [{"form": "[Ru(NH₂OH)₂(H₂O)₄]³⁺", "spin": "doublet", "shape": "octahedral", "donors": {"O on N of NH₂OH": 1, "amine N of NH₂OH": 1, "H₂O": 4}, "the_ligands'_movable_protons_are_on": {"amine N": 1, "O on N": 1}, "free_energy_kJ_per_mol": 0}, {"form": "[Ru(NH₂OH)₂(H₂O)₄]³⁺", "spin": "doublet", "shape": "octahedral", "donors": {"O on N of NH₂OH": 2, "H₂O": 4}, "the_ligands'_movable_protons_are_on": {"amine N": 2}, "free_energy_kJ_per_mol": 16}]}, "its_clusters_with_outer_waters": [{"hydrogen_bonds_given_to_the_outer_waters": 12, "hydrogen_bonds_taken_from_them": 3, "ωB97M-V_charge_on_them_e": 0.79, "B3LYP-D4_bonds_to_the_centre_Å": {"O on N of NH₂OH": [1.963], "amine N of NH₂OH": [2.075], "H₂O": [2.048, 2.052, 2.078, 2.16]}, "ωB97M-V_chemical_potential_less_that_with_no_outer_waters_kJ_per_mol": -78.8}]}, {"species": "NH₂OH", "spin": "singlet", "the_ligands'_movable_protons_are_on": {"O on N": 1}, "most_positive_proton": {"on": "O", "ωB97M-V_charge_e": 0.421, "B3LYP-D4_bond_length_Å": 0.969}, "ωB97M-V_most_negative_donor's_charge_e": -0.55, "ωB97M-V_levels_eV": {"highest filled": -10.035, "lowest empty": 1.509}, "ωB97M-V_dipole_D": 0.78, "ωB97M-V_SMD_solvation_energy_kJ_per_mol": -21.9, "B3LYP-D4_zero_point_energy_kJ_per_mol": 104.1, "symmetry_number": 1, "searched": {"relaxations by the learned potential": 132, "constitutions ranked by DFT": 2, "forms that DFT began to relax": 3}, "its_clusters_with_outer_waters": [{"hydrogen_bonds_given_to_the_outer_waters": 2, "hydrogen_bonds_taken_from_them": 2, "ωB97M-V_charge_on_them_e": -0.06, "ωB97M-V_chemical_potential_less_that_with_no_outer_waters_kJ_per_mol": 6.5}, {"hydrogen_bonds_given_to_the_outer_waters": 2, "hydrogen_bonds_taken_from_them": 2, "ωB97M-V_charge_on_them_e": -0.05, "ωB97M-V_chemical_potential_less_that_with_no_outer_waters_kJ_per_mol": 9.8}, {"hydrogen_bonds_given_to_the_outer_waters": 1, "hydrogen_bonds_taken_from_them": 2, "ωB97M-V_charge_on_them_e": -0.06, "ωB97M-V_chemical_potential_less_that_with_no_outer_waters_kJ_per_mol": 15.2}]}, {"species": "[Ru(NH₂OH)₃(H₂O)₃]³⁺", "spin": "doublet", "spins_tried": ["doublet"], "ωB97M-V_⟨S²⟩": 0.753, "coordination_number": 6, "shape": "octahedral", "opposite_each_other": ["H₂O and O on N of NH₂OH", "H₂O and O on N of NH₂OH", "H₂O and amine N of NH₂OH"], "bonds_to_the_centre": [{"donor": "O on N of NH₂OH", "B3LYP-D4_lengths_Å": [1.957, 1.967], "ωB97M-V_bond_orders": [0.62, 0.58]}, {"donor": "amine N of NH₂OH", "B3LYP-D4_lengths_Å": [2.069], "ωB97M-V_bond_orders": [0.46]}, {"donor": "H₂O", "B3LYP-D4_lengths_Å": [2.098, 2.104, 2.143], "ωB97M-V_bond_orders": [0.31, 0.3, 0.27]}], "ωB97M-V_charges_e": {"Ru": 1.29, "NH₂OH, on average": 0.37, "H₂O, on average": 0.2}, "ωB97M-V_spin_on_the_centre": 0.87, "the_ligands'_movable_protons_are_on": {"amine N": 2, "O on N": 1}, "most_positive_proton": {"on": "O", "ωB97M-V_charge_e": 0.449, "B3LYP-D4_bond_length_Å": 0.973}, "ωB97M-V_levels_eV": {"highest filled": -9.999, "lowest empty": -0.999}, "ωB97M-V_dipole_D": 8.56, "ωB97M-V_SMD_solvation_energy_kJ_per_mol": -1790.7, "B3LYP-D4_zero_point_energy_kJ_per_mol": 554.6, "symmetry_number": 1, "searched": {"relaxations by the learned potential": 264, "constitutions ranked by DFT": 26, "forms that DFT began to relax": 9}, "other_forms": [{"form": "[Ru(NH₂OH)₃(H₂O)₃]³⁺", "spin": "doublet", "shape": "octahedral", "donors": {"amine N of NH₂OH": 2, "O on N of NH₂OH": 1, "H₂O": 3}, "the_ligands'_movable_protons_are_on": {"O on N": 2, "amine N": 1}, "free_energy_above_it_with_no_outer_waters_kJ_per_mol": {"ωB97M-V": -11.6, "PBE0-D3(BJ)": -10.1, "r²SCAN-D4": -4.0, "LC-ωPBE-D3(BJ)": -10.7}}], "B3LYP-D4_harmonic_wavenumbers_cm⁻¹": "50 66 86 143 147 158 169 176 182 193 199 207 219 224 239 256 267 290 322 345 361 379 397 405 484 514 521 532 536 592 743 772 784 806 990 1012 1017 1177 1183 1203 1227 1280 1334 1415 1519 1527 1560 1572 1576 1591 1594 1597 1602 1625 3197 3346 3389 3397 3433 3452 3458 3470 3684 3712 3716 3724 3788 3790 3800", "B3LYP-D4_atoms_Å": "Ru 0.000 0.000 0.000; N -2.320 -1.383 1.053; O -1.834 -0.707 -0.066; H -1.771 -2.235 1.258; H -2.314 -0.778 1.892; N -1.424 2.445 0.705; O -0.536 1.473 1.171; H -2.383 2.064 0.638; H -1.430 3.231 1.373; N -0.494 0.885 -1.804; O -0.261 2.285 -1.806; H 0.069 0.480 -2.565; H -1.484 0.725 -2.036; O 0.627 -0.942 1.820; O 1.964 0.732 -0.093; O 0.723 -1.664 -1.065; H -3.294 -1.664 0.865; H -1.129 2.791 -0.235; H -0.603 2.639 -2.650; H 0.625 -1.914 1.827; H 0.172 -0.663 2.633; H 2.450 0.706 0.750; H 2.093 1.623 -0.462; H 0.196 -2.003 -1.809; H 0.962 -2.437 -0.523", "forms_compared_with_outer_waters": {"about": "Each is from its own search, and as DFT left it. Their free energies are by ωB97M-V and the learned potential's vibrations, and are unsure by about 10 kJ/mol. ", "forms": [{"form": "[Ru(NH₂OH)₃(H₂O)₃]³⁺", "spin": "doublet", "shape": "octahedral", "donors": {"O on N of NH₂OH": 2, "amine N of NH₂OH": 1, "H₂O": 3}, "the_ligands'_movable_protons_are_on": {"amine N": 2, "O on N": 1}, "free_energy_kJ_per_mol": 0}, {"form": "[Ru(NH₂OH)₃(H₂O)₃]³⁺", "spin": "doublet", "shape": "octahedral", "donors": {"amine N of NH₂OH": 2, "O on N of NH₂OH": 1, "H₂O": 3}, "the_ligands'_movable_protons_are_on": {"O on N": 2, "amine N": 1}, "free_energy_kJ_per_mol": 23}]}, "its_clusters_with_outer_waters": [{"hydrogen_bonds_given_to_the_outer_waters": 11, "hydrogen_bonds_taken_from_them": 3, "ωB97M-V_charge_on_them_e": 0.71, "B3LYP-D4_bonds_to_the_centre_Å": {"O on N of NH₂OH": [1.972, 1.985], "amine N of NH₂OH": [2.071], "H₂O": [2.078, 2.089, 2.155]}, "ωB97M-V_chemical_potential_less_that_with_no_outer_waters_kJ_per_mol": -66.7}], "the_first_cluster's_B3LYP-D4_atoms_Å": "Ru 0.000 0.000 0.000; N -2.371 -1.283 1.081; O -1.913 -0.530 -0.011; H -1.554 -1.626 1.621; H -2.933 -0.657 1.699; N -1.254 2.422 1.156; O -0.330 1.395 1.355; H -2.146 2.143 1.617; H -0.850 3.278 1.583; N -0.375 1.085 -1.723; O -0.894 2.401 -1.577; H 0.489 1.183 -2.271; H -1.029 0.561 -2.319; O 0.325 -1.306 1.683; O 1.974 0.643 -0.079; O 0.523 -1.564 -1.282; H -2.902 -2.103 0.718; H -1.378 2.586 0.132; H -1.753 2.426 -2.119; H 0.959 -2.032 1.447; H 0.645 -0.826 2.489; H 2.497 0.454 0.760; H 1.996 1.635 -0.208; H -0.261 -2.003 -1.745; H 1.024 -2.261 -0.794; O -1.625 0.296 4.901; H -1.761 0.886 5.661; H -1.854 -0.587 5.233; O -3.161 0.926 2.650; H -4.055 1.187 2.917; H -2.677 0.743 3.490; O 1.903 -3.117 0.513; H 1.771 -4.069 0.636; H 2.834 -2.930 0.786; O 1.745 3.305 -0.416; H 1.462 3.665 0.455; H 0.937 3.347 -0.957; O -3.187 -3.597 -0.337; H -4.093 -3.722 -0.664; H -2.967 -4.431 0.108; O 4.351 -2.361 1.478; H 5.091 -2.277 0.854; H 4.688 -2.928 2.191; O -3.093 2.218 -2.948; H -3.325 1.276 -2.741; H -3.808 2.752 -2.569; O -3.375 -0.413 -2.293; H -2.987 -0.452 -1.384; H -4.275 -0.765 -2.212; O -1.570 -2.645 -2.454; H -2.149 -1.880 -2.656; H -2.063 -3.103 -1.738; O 3.345 0.172 2.125; H 3.698 -0.739 2.023; H 2.674 0.132 2.832; O 0.874 0.502 3.614; H 0.486 1.068 2.908; H 0.122 0.375 4.232; O 0.715 4.265 2.020; H 0.668 5.230 2.113; H 1.176 3.959 2.818"}], "run_times": ["a search by a learned potential (OrbMol-v2, with a cheap continuum), with single points by B3LYP-D4 in C-PCM water in PySCF, 2 runs (26 atoms): 255 to 297 s each on 16 vCPUs (Intel Xeon).", "relaxation of the likeliest forms by B3LYP-D4 in C-PCM water, in PySCF, 3 runs (23 atoms): 1,210 to 1,637 s each on 8 vCPUs (AMD EPYC).", "a search by a learned potential (OrbMol-v2, with a cheap continuum), with single points and forces by B3LYP-D4 in C-PCM water in PySCF, 3 runs (26 to 28 atoms): 578 to 1,035 s each on 16 vCPUs (AMD EPYC).", "a search by a learned potential (OrbMol-v2, with a cheap continuum), with single points by B3LYP-D4 in C-PCM water in PySCF, 2 runs (3 to 5 atoms): 18 to 40 s each on 8 vCPUs (AMD EPYC).", "relaxation of the likeliest forms by B3LYP-D4 in C-PCM water, in PySCF, 2 runs (3 to 5 atoms): 17 to 33 s each on 4 vCPUs (AMD EPYC).", "vibrations by B3LYP-D4 in C-PCM water, in PySCF, 2 runs (3 to 5 atoms): 5 to 11 s each on 4 vCPUs (AMD EPYC).", "def2-TZVPD single points in PySCF, in four functionals in SMD water, and in ωB97M-V also in C-PCM and a vacuum, 15 runs (3 to 25 atoms): 11 to 1,628 s each on 4 vCPUs (AMD EPYC).", "vibrations by B3LYP-D4 in C-PCM water, in PySCF, 5 runs (23 to 25 atoms): 625 to 994 s each on 16 vCPUs (AMD EPYC, Intel Xeon).", "a search of outer waters by a learned potential (OrbMol-v2, with a cheap continuum), 7 runs (41 to 61 atoms): 557 to 1,337 s each on 32 vCPUs (AMD EPYC, Intel Xeon).", "relaxation with outer waters by B3LYP-D4 in C-PCM water, in PySCF, 4 runs (59 to 61 atoms): 964 to 2,480 s each on 32 vCPUs (AMD EPYC, Intel Xeon).", "def2-TZVPD single points in PySCF, in three functionals in SMD water, 4 runs (59 to 61 atoms): 1,125 to 1,655 s each on 32 vCPUs (AMD EPYC).", "vibrations with outer waters by B3LYP-D4 in C-PCM water, in PySCF, 11 runs (41 to 61 atoms): 809 to 2,573 s each on 32 vCPUs (AMD EPYC, Intel Xeon).", "relaxation with outer waters by B3LYP-D4 in C-PCM water, in PySCF, 3 runs (41 atoms): 406 to 604 s each on 16 vCPUs (AMD EPYC).", "def2-TZVPD single points in PySCF, in three functionals in SMD water, 3 runs (41 atoms): 702 to 901 s each on 8 vCPUs (AMD EPYC, Intel Xeon).", "relaxation of the likeliest forms by B3LYP-D4 in C-PCM water, in PySCF (25 atoms): 1,342 s on 16 vCPUs (AMD EPYC)."]}